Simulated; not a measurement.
{"material": "Pnnm NiSb₂(010) on Fm-3m DyH₂(111)", "family": "joints between two conductors", "design": {"substrate": "DyH2", "film": "NiSb2", "fit": 1}, "method": "One abrupt interface between two stoichiometric slabs in vacuum, at 0 K, with the film strained to the substrate. Indices are on the axes of each space group's standard setting. Each crystal was relaxed beforehand in r²SCAN+rVV10 in VASP. The learned potential PET-MAD ranked its faces and endings, and with D3 chose the arrangement, and but for magnetic metals and some other magnets set the film's thinning and inner displacements and each slab's far face, which DFT holds as they are. r²SCAN+rVV10 in our DFT code (PAW, 480 eV, dipole correction) relaxed up to 6 Å on each side of the interface, and the same atoms of each slab alone, for up to three pairs of endings. The values are those of the pair with the highest work of separation less the cost of its two cuts, which is the potential's less what the bare slabs gain in DFT.", "check_against_measurements": {"summary": "The works were compared with published values for 30 pairs. The 6 pairs of solid elements, whose values rest on estimated surface energies, were 0.27 J/m² off (root mean square), but the 24 of a metal on a carbide, nitride or boride, mostly measured as liquid drops and then raised by 28% (the median by which the solid metals' calculated surface energies exceed their liquids' measured surface tensions), were 1.3 J/m² too high on average, and their differences hardly beat predicting none (1.15 against 1.26 J/m²). The work functions of 41 faces, nearly all of elements, were 0.31 eV off, and 0.11 eV too low on average. Works between other compounds, and the distance, are unchecked. About a fifth of the library was added after this comparison: most of its magnets, ordered alloys and semimetals, every crystal of over 24 atoms, and those with Pr, Nd or a noble gas.", "properties": {"work of separation": {"bar": "missed, with an error in a change of 1.18 J/m², against a bar of 0.45 and 1.44 for predicting no change", "least_change_taken_as_resolved": "1.45 J/m²"}, "contact potential": {"bar": "missed, with an error in a change of 0.41 eV, against a bar of 0.30 and 0.82 for predicting no change", "least_change_taken_as_resolved": "0.45 eV"}}}, "known_limit": "Where our DFT code holds a lanthanide's 4f shell in the core, it uses pslibrary's PAW files with an added f projector. That projector was set by agreement with VASP, so a repeat in VASP isn't wholly independent.", "warnings": ["The 4f electrons of Dy are held in the core, as for a trivalent atom, by pslibrary's PAW files with an added f projector that was set by agreement with VASP.", "Nothing tests how far the two crystals would react in time, or whether this interface could be grown. Other faces, endings or oxygen contents can give very different values."], "caution": "Some of these results are doubtful; see the notes after them.", "substrate": {"formula": "DyH2", "space_group": "Fm-3m", "lattice_lengths_A": [5.168, 5.168, 5.168], "face": "(111)", "cells_in_the_ending": 1, "outer_planes_before_relaxing": "H, Dy at 0.7 Å, H at 1.5 Å, H at 3.0 Å", "on_the_relaxed_bare_face": "each element's outermost atom lies at a depth of 0.0 Å for H and 0.9 Å for Dy", "bare_work_function_eV": 2.96}, "film": {"formula": "NiSb2", "space_group": "Pnnm", "lattice_lengths_A": [5.172, 6.294, 3.848], "face": "(010)", "cells_in_the_ending": 1, "outer_planes_before_relaxing": "Sb, Ni at 0.9 Å, Sb at 1.8 Å", "on_the_relaxed_bare_face": "each element's outermost atom lies at a depth of 0.0 Å for Sb and 1.0 Å for Ni", "note": "The lattice lengths are the unstrained crystal's, and the bare levels the strained film's.", "bare_work_function_eV": 4.65}, "fit": "8 cells of NiSb₂(010) on 14 of DyH₂(111), with [103] along [11-2], in 161.9 Å² and 264 atoms; the film is strained by +2.5% and −0.8% in the plane and −0.3% along its normal", "values": {"work_of_separation_J_per_m2": 1.61, "shortest_distance_across_A": 2.73, "contact_potential_eV": 1.69}, "standard_errors": {}, "definitions": {"work_of_separation_J_per_m2": "The energy to part the interface into two relaxed slabs, with the film still strained.", "shortest_distance_across_A": "The shortest distance between an atom of the substrate and one of the film.", "contact_potential_eV": "The film's work function less the substrate's, on the bare faces that join."}, "search": ["the learned potential PET-MAD, with D3's dispersion, relaxed 32 placings, and has a work of separation of 1.70 J/m² for this one", "DyH₂ ends, before relaxing and in one cell of its face, in H, Dy at 0.7 Å, H at 1.5 Å, H at 3.0 Å", "NiSb₂ ends, before relaxing and in one cell of its face, in Sb, Ni at 0.9 Å, Sb at 1.8 Å", "the potential has no spin, and was given Y in place of Dy"], "other_endings": [], "bonding": "shortest distance across 2.73 Å (Sb–H, the film's atom first); contacts within 1.17 times their covalent radii and 0.7 Å of both atoms' shortest: Sb–Dy 16.1 per nm² at 2.96–3.76 Å, Ni–Dy 4.9 per nm² at 3.32–3.68 Å", "structure": {"cell_A": [[-10.964, -6.33, 0.0], [3.654, -12.66, 0.0], [0.0, 0.0, 38.4]], "symbols": "H Dy H H Dy H H Dy H H Dy H H Dy H H Dy H H Dy H H Dy H H Dy H H Dy H H Dy H H Dy H H Dy H H Dy H H Dy H H Dy H H Dy H H Dy H H Dy H H Dy H H Dy H H Dy H H Dy H H Dy H H Dy H H Dy H H Dy H H Dy H H Dy H H Dy H H Dy H H Dy H H Dy H H Dy H H Dy H H Dy H H Dy H H Dy H H Dy H H Dy H H Dy H H Dy H H Dy H H Dy H H Dy H H Dy H H Dy H H Dy H H Dy H H Dy H H Dy H H Dy H H Dy H H Dy H H Dy H H Dy H Sb Ni Sb Sb Ni Sb Sb Ni Sb Sb Ni Sb Sb Ni Sb Sb Ni Sb Sb Ni Sb Sb Ni Sb Sb Ni Sb Sb Ni Sb Sb Ni Sb Sb Ni Sb Sb Ni Sb Sb Ni Sb Sb Ni Sb Sb Ni Sb Sb Ni Sb Sb Ni Sb Sb Ni Sb Sb Ni Sb Sb Ni Sb Sb Ni Sb Sb Ni Sb Sb Ni Sb Sb Ni Sb Sb Ni Sb Sb Ni Sb Sb Ni Sb Sb Ni Sb Sb Ni Sb Sb Ni Sb Sb Ni Sb", "substrate_atoms": 168, "positions_from_the_learned_potential_A": [[-5.49, -13.71, 7.5], [-5.49, -15.83, 8.43], [-3.67, -14.77, 9.11], [-5.49, -15.83, 10.62], [-3.66, -14.77, 11.4], [-5.49, -13.72, 12.15], [-3.66, -14.77, 13.68], [-5.45, -13.72, 14.41], [-5.49, -15.82, 15.27], [-5.35, -13.75, 16.7], [-5.52, -15.8, 17.59], [-3.69, -14.76, 17.92], [-7.32, -10.55, 7.5], [-7.32, -12.66, 8.43], [-5.49, -11.61, 9.11], [-7.32, -12.66, 10.62], [-5.49, -11.61, 11.4], [-7.32, -10.55, 12.15], [-5.46, -11.6, 13.68], [-7.32, -10.53, 14.37], [-7.28, -12.65, 15.14], [-7.33, -10.47, 16.6], [-7.21, -12.59, 17.35], [-5.37, -11.55, 16.69], [-9.14, -7.38, 7.5], [-9.14, -9.5, 8.43], [-7.32, -8.44, 9.11], [-9.14, -9.5, 10.62], [-7.32, -8.44, 11.4], [-9.14, -7.39, 12.15], [-7.33, -8.43, 13.65], [-9.15, -7.39, 14.4], [-9.14, -9.49, 15.19], [-9.17, -7.41, 16.63], [-9.16, -9.53, 17.52], [-7.24, -8.5, 17.92], [-3.66, -10.55, 7.5], [-3.66, -12.66, 8.43], [-1.84, -11.61, 9.11], [-3.66, -12.66, 10.62], [-1.83, -11.61, 11.4], [-3.66, -10.55, 12.15], [-1.83, -11.6, 13.67], [-3.62, -10.56, 14.42], [-3.63, -12.66, 15.26], [-3.48, -10.58, 16.72], [-3.64, -12.63, 17.62], [-1.8, -11.58, 17.96], [-5.49, -7.38, 7.5], [-5.49, -9.5, 8.43], [-3.67, -8.44, 9.11], [-5.49, -9.5, 10.62], [-3.66, -8.44, 11.4], [-5.49, -7.39, 12.15], [-3.65, -8.45, 13.67], [-5.52, -7.37, 14.35], [-5.47, -9.48, 15.12], [-5.52, -7.31, 16.6], [-5.36, -9.42, 17.31], [-3.55, -8.4, 16.57], [-3.66, -16.88, 7.5], [-7.32, -6.33, 8.43], [-5.49, -5.28, 9.11], [-7.32, -6.33, 10.62], [-5.49, -5.28, 11.4], [-3.66, -16.88, 12.15], [-5.51, -5.26, 13.65], [-3.67, -16.88, 14.41], [-7.33, -6.33, 15.2], [-3.73, -16.88, 16.65], [-7.38, -6.38, 17.53], [-5.44, -5.36, 17.85], [-0.01, -10.55, 7.5], [-0.01, -12.66, 8.43], [1.82, -11.61, 9.11], [-0.01, -12.66, 10.62], [1.82, -11.61, 11.4], [-0.01, -10.55, 12.15], [1.84, -11.59, 13.66], [0.0, -10.55, 14.38], [0.0, -12.65, 15.17], [-0.03, -10.5, 16.62], [-0.03, -12.68, 17.45], [1.8, -11.6, 17.38], [-1.83, -7.38, 7.5], [-1.83, -9.5, 8.43], [-0.01, -8.44, 9.11], [-1.84, -9.5, 10.62], [-0.01, -8.44, 11.4], [-1.84, -7.39, 12.15], [0.01, -8.44, 13.66], [-1.81, -7.41, 14.39], [-1.79, -9.51, 15.22], [-1.68, -7.43, 16.65], [-1.76, -9.47, 17.57], [0.08, -8.4, 17.99], [-3.66, -4.22, 7.5], [-3.66, -6.33, 8.43], [-1.84, -5.28, 9.11], [-3.66, -6.33, 10.62], [-1.83, -5.28, 11.4], [-3.66, -4.22, 12.15], [-1.83, -5.29, 13.66], [-3.69, -4.2, 14.33], [-3.66, -6.32, 15.07], [-3.75, -4.19, 16.58], [-3.61, -6.29, 17.23], [-1.77, -5.26, 16.66], [-1.83, -13.71, 7.5], [-1.83, -15.83, 8.43], [-0.01, -14.77, 9.11], [-1.84, -15.83, 10.62], [-0.01, -14.77, 11.4], [-1.84, -13.72, 12.15], [-0.01, -14.75, 13.65], [-1.84, -13.72, 14.41], [-1.85, -15.82, 15.19], [-1.9, -13.7, 16.64], [-5.55, -3.22, 17.5], [-3.68, -2.16, 17.68], [1.82, -7.38, 7.5], [1.82, -9.5, 8.43], [-7.32, -14.77, 9.11], [1.82, -9.5, 10.62], [-7.32, -14.77, 11.4], [1.82, -7.39, 12.15], [-7.28, -14.77, 13.68], [1.83, -7.38, 14.37], [1.85, -9.49, 15.15], [1.81, -7.3, 16.59], [1.87, -9.47, 17.39], [-7.26, -14.73, 16.86], [-0.01, -4.22, 7.5], [-0.01, -6.33, 8.43], [-9.15, -11.61, 9.11], [-0.01, -6.33, 10.62], [-9.14, -11.61, 11.4], [-0.01, -4.22, 12.15], [-9.13, -11.6, 13.65], [0.02, -4.23, 14.37], [0.01, -6.33, 15.18], [0.1, -4.22, 16.59], [0.04, -6.32, 17.46], [-9.05, -11.63, 17.97], [1.82, -13.71, 7.5], [-1.83, -3.17, 8.43], [-0.01, -2.11, 9.11], [-1.84, -3.17, 10.62], [-0.01, -2.11, 11.4], [1.82, -13.72, 12.15], [-0.01, -2.11, 13.65], [1.82, -13.7, 14.35], [-1.84, -3.17, 15.09], [-1.85, -1.07, 16.6], [-1.87, -3.16, 17.27], [-0.06, -2.13, 17.59], [-7.32, -16.88, 7.5], [3.65, -12.66, 8.43], [-5.49, -17.94, 9.11], [3.65, -12.66, 10.62], [-5.49, -17.94, 11.4], [-7.32, -16.88, 12.15], [-5.49, -17.93, 13.67], [-7.29, -16.88, 14.39], [3.64, -12.66, 15.22], [-7.27, -16.93, 16.66], [3.6, -12.66, 17.5], [-5.55, -17.94, 17.79], [-6.86, -17.33, 30.9], [-10.71, -6.94, 29.83], [-8.31, -6.29, 29.31], [2.96, -12.5, 27.71], [-7.56, -6.9, 26.87], [-9.85, -7.63, 26.02], [-7.13, -17.11, 24.61], [-10.75, -6.89, 23.74], [-8.42, -6.16, 23.0], [3.03, -12.54, 21.35], [-7.42, -6.84, 20.84], [-9.53, -7.65, 19.9], [-8.68, -11.0, 30.9], [-8.88, -13.27, 29.83], [-6.48, -12.62, 29.31], [1.13, -6.17, 27.71], [-5.73, -13.23, 26.87], [-8.03, -13.96, 26.02], [-8.92, -10.82, 24.64], [-8.93, -13.26, 23.74], [-6.65, -12.54, 22.88], [1.15, -6.19, 21.43], [-5.76, -13.34, 20.6], [-8.04, -14.11, 19.79], [-1.83, -1.51, 30.9], [-2.03, -3.78, 29.83], [0.37, -3.12, 29.31], [-2.98, -3.0, 27.71], [-9.84, -10.07, 26.87], [-1.17, -4.47, 26.02], [-2.08, -1.29, 24.62], [-2.05, -3.73, 23.74], [0.26, -3.0, 22.96], [-2.87, -3.0, 21.4], [-9.76, -10.04, 20.77], [-1.0, -4.56, 19.8], [-0.0, -7.84, 30.9], [-0.2, -10.11, 29.83], [2.2, -9.45, 29.31], [-1.16, -9.33, 27.71], [-8.01, -16.4, 26.87], [0.65, -10.8, 26.02], [-0.26, -7.64, 24.63], [-0.26, -10.08, 23.75], [2.04, -9.37, 22.88], [-1.2, -9.38, 21.4], [-8.0, -16.46, 20.61], [0.67, -10.87, 19.83], [-4.12, -4.67, 30.9], [-4.31, -6.94, 29.83], [-1.91, -6.29, 29.31], [-5.27, -6.17, 27.71], [-1.16, -6.9, 26.87], [-3.46, -7.63, 26.02], [-4.34, -4.48, 24.64], [-4.32, -6.92, 23.75], [-2.03, -6.18, 22.9], [-5.12, -6.13, 21.46], [-1.17, -6.95, 20.66], [-3.46, -7.81, 19.76], [-2.29, -11.0, 30.9], [-2.48, -13.27, 29.83], [-0.08, -12.62, 29.31], [-3.44, -12.5, 27.71], [0.67, -13.23, 26.87], [-1.63, -13.96, 26.02], [-2.56, -10.79, 24.62], [-2.54, -13.22, 23.75], [-0.23, -12.51, 22.92], [-3.47, -12.56, 21.38], [0.73, -13.23, 20.68], [-1.51, -13.99, 19.87], [-6.4, -7.84, 30.9], [-6.6, -10.11, 29.83], [-4.19, -9.45, 29.31], [-7.55, -9.33, 27.71], [-3.44, -10.07, 26.87], [-5.74, -10.8, 26.02], [-6.61, -7.66, 24.65], [-6.63, -10.1, 23.76], [-4.34, -9.37, 22.89], [-7.45, -9.32, 21.47], [-3.51, -10.16, 20.59], [-5.8, -11.01, 19.77], [-4.57, -14.17, 30.9], [-4.77, -16.44, 29.83], [-2.37, -15.78, 29.31], [-5.72, -15.66, 27.71], [-5.27, -3.74, 26.87], [-7.57, -4.47, 26.02], [-4.85, -13.94, 24.62], [-4.83, -16.38, 23.76], [-2.5, -15.66, 22.99], [-5.71, -15.74, 21.37], [-5.18, -3.67, 20.8], [-7.33, -4.48, 19.9]], "relaxed_positions_A": [[-5.49, -13.71, 7.5], [-5.49, -15.83, 8.43], [-3.67, -14.77, 9.11], [-5.49, -15.83, 10.62], [-3.66, -14.77, 11.4], [-5.49, -13.72, 12.15], [-3.66, -14.77, 13.65], [-5.45, -13.71, 14.38], [-5.48, -15.82, 15.23], [-5.37, -13.72, 16.69], [-5.54, -15.8, 17.55], [-3.72, -14.76, 17.88], [-7.32, -10.55, 7.5], [-7.32, -12.66, 8.43], [-5.49, -11.61, 9.11], [-7.32, -12.66, 10.62], [-5.49, -11.61, 11.4], [-7.32, -10.55, 12.15], [-5.47, -11.6, 13.63], [-7.34, -10.53, 14.34], [-7.31, -12.65, 15.07], [-7.32, -10.45, 16.58], [-7.24, -12.58, 17.23], [-5.39, -11.51, 16.26], [-9.14, -7.38, 7.5], [-9.14, -9.5, 8.43], [-7.32, -8.44, 9.11], [-9.14, -9.5, 10.62], [-7.32, -8.44, 11.4], [-9.14, -7.39, 12.15], [-7.31, -8.42, 13.63], [-9.16, -7.39, 14.36], [-9.15, -9.49, 15.14], [-9.22, -7.39, 16.57], [-9.18, -9.52, 17.42], [-7.27, -8.49, 17.84], [-3.66, -10.55, 7.5], [-3.66, -12.66, 8.43], [-1.84, -11.61, 9.11], [-3.66, -12.66, 10.62], [-1.83, -11.61, 11.4], [-3.66, -10.55, 12.15], [-1.84, -11.6, 13.66], [-3.63, -10.54, 14.43], [-3.61, -12.66, 15.24], [-3.49, -10.49, 16.75], [-3.62, -12.63, 17.55], [-1.8, -11.61, 17.92], [-5.49, -7.38, 7.5], [-5.49, -9.5, 8.43], [-3.67, -8.44, 9.11], [-5.49, -9.5, 10.62], [-3.66, -8.44, 11.4], [-5.49, -7.39, 12.15], [-3.66, -8.46, 13.58], [-5.48, -7.38, 14.36], [-5.54, -9.47, 15.05], [-5.55, -7.28, 16.59], [-5.41, -9.39, 17.2], [-3.75, -8.29, 15.92], [-3.66, -16.88, 7.5], [-7.32, -6.33, 8.43], [-5.49, -5.28, 9.11], [-7.32, -6.33, 10.62], [-5.49, -5.28, 11.4], [-3.66, -16.88, 12.15], [-5.51, -5.27, 13.63], [-3.68, -16.88, 14.37], [-7.34, -6.33, 15.15], [-3.78, -16.88, 16.59], [-7.43, -6.38, 17.45], [-5.49, -5.36, 17.77], [-0.01, -10.55, 7.5], [-0.01, -12.66, 8.43], [1.82, -11.61, 9.11], [-0.01, -12.66, 10.62], [1.82, -11.61, 11.4], [-0.01, -10.55, 12.15], [1.83, -11.58, 13.64], [-0.03, -10.53, 14.35], [-0.01, -12.65, 15.12], [-0.02, -10.51, 16.56], [-0.06, -12.71, 17.35], [1.78, -11.61, 17.1], [-1.83, -7.38, 7.5], [-1.83, -9.5, 8.43], [-0.01, -8.44, 9.11], [-1.84, -9.5, 10.62], [-0.01, -8.44, 11.4], [-1.84, -7.39, 12.15], [-0.01, -8.43, 13.64], [-1.83, -7.44, 14.4], [-1.79, -9.52, 15.25], [-1.74, -7.45, 16.69], [-1.65, -9.52, 17.61], [0.13, -8.39, 17.94], [-3.66, -4.22, 7.5], [-3.66, -6.33, 8.43], [-1.84, -5.28, 9.11], [-3.66, -6.33, 10.62], [-1.83, -5.28, 11.4], [-3.66, -4.22, 12.15], [-1.85, -5.3, 13.62], [-3.7, -4.19, 14.3], [-3.68, -6.26, 15.02], [-3.77, -4.18, 16.57], [-3.62, -6.25, 17.17], [-1.79, -5.25, 16.34], [-1.83, -13.71, 7.5], [-1.83, -15.83, 8.43], [-0.01, -14.77, 9.11], [-1.84, -15.83, 10.62], [-0.01, -14.77, 11.4], [-1.84, -13.72, 12.15], [-0.02, -14.75, 13.62], [-1.84, -13.71, 14.37], [-1.87, -15.82, 15.15], [-1.92, -13.71, 16.58], [-5.6, -3.22, 17.43], [-3.72, -2.18, 17.6], [1.82, -7.38, 7.5], [1.82, -9.5, 8.43], [-7.32, -14.77, 9.11], [1.82, -9.5, 10.62], [-7.32, -14.77, 11.4], [1.82, -7.39, 12.15], [-7.29, -14.76, 13.64], [1.8, -7.37, 14.33], [1.84, -9.5, 15.09], [1.83, -7.31, 16.55], [1.86, -9.47, 17.27], [-7.27, -14.73, 16.58], [-0.01, -4.22, 7.5], [-0.01, -6.33, 8.43], [-9.15, -11.61, 9.11], [-0.01, -6.33, 10.62], [-9.14, -11.61, 11.4], [-0.01, -4.22, 12.15], [-9.14, -11.61, 13.62], [0.01, -4.24, 14.34], [0.01, -6.36, 15.15], [0.06, -4.2, 16.55], [0.08, -6.33, 17.38], [-9.05, -11.61, 17.89], [1.82, -13.71, 7.5], [-1.83, -3.17, 8.43], [-0.01, -2.11, 9.11], [-1.84, -3.17, 10.62], [-0.01, -2.11, 11.4], [1.82, -13.72, 12.15], [-0.01, -2.12, 13.63], [1.82, -13.71, 14.31], [-1.84, -3.15, 15.03], [-1.87, -1.08, 16.55], [-1.88, -3.14, 17.18], [-0.09, -2.12, 17.61], [-7.32, -16.88, 7.5], [3.65, -12.66, 8.43], [-5.49, -17.94, 9.11], [3.65, -12.66, 10.62], [-5.49, -17.94, 11.4], [-7.32, -16.88, 12.15], [-5.48, -17.94, 13.64], [-7.28, -16.88, 14.34], [3.63, -12.66, 15.19], [-7.27, -16.93, 16.62], [3.58, -12.66, 17.45], [-5.58, -17.94, 17.79], [-6.86, -17.38, 30.8], [-10.71, -7.0, 29.72], [-8.31, -6.34, 29.2], [2.95, -12.55, 27.61], [-7.56, -6.96, 26.77], [-9.85, -7.68, 25.91], [-7.14, -17.15, 24.51], [-10.76, -6.93, 23.66], [-8.45, -6.2, 22.88], [3.02, -12.58, 21.25], [-7.43, -6.89, 20.74], [-9.54, -7.71, 19.79], [-8.68, -11.05, 30.8], [-8.88, -13.33, 29.72], [-6.48, -12.67, 29.2], [1.13, -6.22, 27.61], [-5.73, -13.29, 26.77], [-8.03, -14.01, 25.91], [-8.95, -10.85, 24.52], [-8.96, -13.3, 23.64], [-6.67, -12.58, 22.78], [1.11, -6.25, 21.29], [-5.77, -13.37, 20.51], [-8.0, -14.17, 19.63], [-1.83, -1.56, 30.8], [-2.03, -3.83, 29.72], [0.37, -3.18, 29.2], [-2.98, -3.06, 27.61], [-9.84, -10.12, 26.77], [-1.18, -4.52, 25.91], [-2.1, -1.33, 24.52], [-2.07, -3.78, 23.66], [0.22, -3.05, 22.82], [-2.88, -3.02, 21.3], [-9.81, -10.11, 20.63], [-1.09, -4.64, 19.65], [-0.01, -7.89, 30.8], [-0.2, -10.16, 29.72], [2.2, -9.51, 29.2], [-1.16, -9.39, 27.61], [-8.01, -16.45, 26.77], [0.65, -10.85, 25.91], [-0.28, -7.67, 24.52], [-0.28, -10.11, 23.65], [2.02, -9.41, 22.77], [-1.2, -9.42, 21.3], [-8.02, -16.5, 20.49], [0.69, -10.92, 19.69], [-4.12, -4.72, 30.8], [-4.31, -7.0, 29.72], [-1.91, -6.34, 29.2], [-5.27, -6.22, 27.61], [-1.16, -6.96, 26.77], [-3.46, -7.68, 25.91], [-4.36, -4.51, 24.53], [-4.34, -6.96, 23.67], [-2.07, -6.22, 22.79], [-5.14, -6.16, 21.35], [-1.23, -7.0, 20.54], [-3.51, -7.92, 19.61], [-2.29, -11.05, 30.8], [-2.48, -13.33, 29.72], [-0.08, -12.67, 29.2], [-3.44, -12.55, 27.61], [0.67, -13.29, 26.77], [-1.63, -14.01, 25.91], [-2.57, -10.83, 24.53], [-2.56, -13.26, 23.68], [-0.25, -12.55, 22.81], [-3.47, -12.61, 21.31], [0.71, -13.25, 20.57], [-1.52, -14.03, 19.77], [-6.4, -7.89, 30.8], [-6.6, -10.16, 29.72], [-4.2, -9.51, 29.2], [-7.55, -9.39, 27.61], [-3.45, -10.12, 26.77], [-5.74, -10.85, 25.91], [-6.65, -7.69, 24.53], [-6.65, -10.14, 23.65], [-4.37, -9.4, 22.8], [-7.48, -9.39, 21.32], [-3.52, -10.21, 20.54], [-5.73, -11.09, 19.6], [-4.57, -14.22, 30.8], [-4.77, -16.49, 29.72], [-2.37, -15.84, 29.2], [-5.72, -15.72, 27.61], [-5.27, -3.79, 26.77], [-7.57, -4.52, 25.91], [-4.86, -13.98, 24.52], [-4.84, -16.42, 23.68], [-2.53, -15.69, 22.87], [-5.71, -15.78, 21.27], [-5.19, -3.7, 20.69], [-7.33, -4.53, 19.8]], "largest_force_eV_per_A": 0.065}, "notes_on_the_results": {"warnings": ["The joined cell has rearranged, moving an atom of H in DyH₂ by 2.2 Å, and another search could end elsewhere."]}, "run_times": ["structure search with the learned potential PET-MAD and D3 (264 atoms): 387 s on 16 vCPUs (Intel Xeon).", "r²SCAN+rVV10 relaxation of a slab in our DFT code, 3 runs (96 to 264 atoms): 161 to 3,803 s each on 16 vCPUs (Intel Xeon).", "r²SCAN+rVV10 single point of a slab in our DFT code (264 atoms): 696 s on 60 vCPUs (Intel Xeon).", "r²SCAN+rVV10 single point of a slab in our DFT code, 2 runs (96 to 168 atoms): 175 to 275 s each on 16 vCPUs (Intel Xeon)."]}